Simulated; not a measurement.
{"formula": "CaGaGe", "space_group": "P6_3/mmc", "property": "Seebeck coefficient against doping and temperature", "of": {"carriers": "holes"}, "method": {"name": "Boltzmann equation at a constant relaxation time, on HSE06's bands with spin–orbit coupling, as our own script fitted them to its levels and r²SCAN's", "program": "The DFT code and BoltzTraP2 26.3.1", "known_error": "In our tests on five undoped semimetals at 300 K, it had the wrong sign in two, and missed the measured coefficients by 8 to 79 μV/K, while it gave another, Fe₂VAl, a false gap of about 1 eV. In later tests with the DFT code on ScAs and WSi₂, whose bands overlap by over 1 eV, it had the right signs, and missed their small coefficients by up to 7 μV/K. Our only test on a doped crystal whose bands overlap by over 0.1 eV in r²SCAN was Cu₃SbSe₄, which is really a semiconductor, and there it missed measured coefficients by up to 370 μV/K. Our checks add no k-points between the lines that a note describes, so a value can occasionally be off by several times what they show, above all where many bands cross near an edge, as in a supercell."}, "notes": ["Each mass is that of one parabolic band with as many holes and the same conductivity or Seebeck coefficient. Those are of the holes alone, and count the undoped crystal's own among them.", "The values without an axis are for grains of all orientations side by side.", "While one sign of carrier conducts, the coefficient depends on how the relaxation time changes with energy, and not on its length. The second set of values has scattering in proportion to the density of states, which in doped crystals missed measurements by more, nearly always falling short, and sometimes had the wrong sign. Among undoped semimetals it had the measured sign in CoSi, NbP, NbAs, TaAs and ScAs, but on r²SCAN's bands not in Fe₂VAl.", "Doping only moves the Fermi level in the static crystal's bands, which is crude at 10²¹ per cm³. Phonon drag and polarons are left out, and whether the crystal can be so doped or so heated isn't calculated."], "caution": "Some of these results are doubtful; see the notes after them.", "structure": {"cell": {"a": 4.186, "c": 17.503}, "sites": [["Ca", "2a", 0, 0, 0], ["Ca", "2b", 0, 0, 0.25], ["Ga", "4f", "1/3", "2/3", 0.152], ["Ge", "4f", "1/3", "2/3", 0.6113]], "relaxed_in": "r²SCAN", "starting_structure": "a measured one from the Crystallography Open Database"}, "values": {"net_doping_per_cm3": [1e+18, 1e+19, 1e+20, 1e+21], "seebeck_coefficient_microvolt_per_K": {"300 K": [-16, -16, null, -6], "600 K": [-32, -32, -31, -14], "900 K": [-43, -43, -42, -22]}, "seebeck_coefficient_with_scattering_by_density_of_states_microvolt_per_K": {"300 K": [24, 24, 24, 12], "600 K": [null, null, null, 18], "900 K": [19, 19, 21, 15]}, "seebeck_coefficient_by_axis_microvolt_per_K": {"a": {"300 K": [-17, -17, -15, -1], "600 K": [-34, -34, -32, -4], "900 K": [-47, -47, -44, -9]}, "c": {"300 K": [null, null, null, null], "600 K": [null, null, null, -23], "900 K": [-39, -40, -40, -35]}}, "conductivity_over_relaxation_time_1e18_per_ohm_m_s": {"300 K": [null, null, 99, null], "600 K": [100, 100, 100, 80], "900 K": [100, 100, 100, 83]}, "conductivity_over_relaxation_time_by_axis_1e18_per_ohm_m_s": {"a": {"300 K": [66, 66, 64, 57], "600 K": [69, 69, 68, 58], "900 K": [74, 73, 72, 62]}, "c": {"300 K": [null, null, null, null], "600 K": [null, null, 170, 120], "900 K": [170, 170, 160, 130]}}, "undoped_seebeck_coefficient_microvolt_per_K": {"300 K": -16, "600 K": -32, "900 K": -43}, "undoped_seebeck_coefficient_with_scattering_by_density_of_states_microvolt_per_K": {"300 K": 23, "600 K": null, "900 K": 19}, "undoped_seebeck_coefficient_by_axis_microvolt_per_K": {"a": {"300 K": -17, "600 K": -34, "900 K": -47}, "c": {"300 K": null, "600 K": null, "900 K": -39}}, "undoped_conductivity_over_relaxation_time_1e18_per_ohm_m_s": {"300 K": null, "600 K": 100, "900 K": 100}, "undoped_conductivity_over_relaxation_time_by_axis_1e18_per_ohm_m_s": {"a": {"300 K": 66, "600 K": 69, "900 K": 74}, "c": {"300 K": null, "600 K": null, "900 K": 170}}, "undoped_carriers_of_each_sign_per_cm3": {"300 K": 7.8e+20, "600 K": 8.1e+20, "900 K": 8.7e+20}, "fermi_level_below_the_valence_band_top_eV": {"300 K": [0.89, 0.89, 0.9, 1.05], "600 K": [0.9, 0.9, 0.91, 1.06], "900 K": [0.92, 0.92, 0.93, 1.07]}, "conductivity_mass_in_electron_masses": {"300 K": [null, null, null, null], "600 K": [0.41, 0.41, 0.42, 0.51], "900 K": [0.43, 0.43, 0.44, 0.53]}, "seebeck_mass_in_electron_masses": {"300 K": [null, null, null, null], "600 K": [null, null, null, 0.26], "900 K": [null, null, null, 0.24]}, "overlap_of_these_bands_eV": 1.19}, "ground_state": {"method": "r²SCAN", "program": "dft", "energy_above_hull_meV_per_atom": 0, "magnetic_order": "none"}, "notes_on_the_results": {"notes": ["The bands are r²SCAN's, corrected by a fit to HSE06's own levels at 34 k-points. Near the edges the fit misses a point that is left out of it by about 7 meV, on average.", "The bands have an overlap of 1.19 eV. A narrow gap or an overlap can change much with the method, and these results with it. HSE06 was made self-consistent on a thin k-mesh, which can widen a narrow gap by about 0.05 eV.", "The sums count the calculated bands' states within 1.2 eV of the band edges, with BoltzTraP2's limit on the Fermi function's argument (fd._FD_XMAX) set to 60. For the second set, our script finds the mean squared velocity at each energy in bins of 0.005 meV, on up to eight randomly shifted k-meshes.", "BoltzTraP2 interpolated the bands from 2,385 k-points that symmetry leaves distinct, and misses further points in and around the overlap by about 1 meV. The crystal's lattice planes lie up to 17.5 Å apart, so each k-point near a band edge was put on a line of 12 across the zone, at right angles to those planes. As a check, the sums were repeated with lines of half as many, and with a Fourier series that is smoother from one line to the next, and on a coarser mesh of the interpolated bands, each time with other random shifts. That changes the given tables of Seebeck coefficients and conductivities by 5% or less, with a coefficient's size taken as at least 86 μV/K and at most 500. Any that it changes by over 5%, or doesn't give, is null, as is an axis's coefficient wherever its conductivity is. So is any mass or power factor that rests on one, or itself changes by over 10%, or whose best doping isn't settled.", "If the real crystal has a gap, even HSE06 may leave it too narrow or closed, since the structure was relaxed without one, which can move the bonds that set it.", "The undoped crystal's own electrons and holes change the coefficient by 10 μV/K or more up to 10²¹ per cm³ at 300 K, up to 10²¹ at 600 K and up to 10²¹ at 900 K, and the second set's often at heavier doping and lower temperature too. Those values, of which some even have their sign reversed, hang on the overlap, and on giving electrons and holes the same relaxation time.", "The undoped values hang on the overlap, and the coefficient above all on the assumption that electrons and holes have the same relaxation time. At 300 and 900 K the two sets disagree even in its sign, so the bands alone don't settle it.", "No doping that was calculated gives the coefficient the carriers' own sign, so they have no power factor.", "The remaining notes are on the crystal's structure and ground state.", "Learned potentials relaxed some other structures of this formula and put them higher, and DFT didn't calculate them, so one may still be lower."]}, "run_times": {"this_property": ["r²SCAN+SOC single point with band energies, 32 runs (12 atoms, 300 k-points): from 16 s (bands at 4 k-points) to 1.9 min (bands at 93 k-points) on 16 vCPUs, summing to 36 min.", "Gaussian-process model of a hybrid's correction to the bands, 3 runs: 1 to 2 s each on 4 vCPUs (AMD EPYC), summing to 5 s.", "HSE06+SOC single point with band energies, 2 runs (12 atoms, 16 k-points, light settings): 10 min (bands at 12 k-points) and 17 min (bands at 18 k-points) on 16 vCPUs (AMD EPYC).", "BoltzTraP2, band interpolation and Boltzmann transport, 4 runs (12 atoms, 20 bands): from 98 s to 3.5 min (both of those: 2,385 irreducible k-points) on 4 vCPUs (AMD EPYC), summing to 11 min.", "Together these used 18 vCPU-hours."]}}